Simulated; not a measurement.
{"formula": "LaPt2Si2", "space_group": "P4/nmm", "property": "vacancy", "of": {"defect": "La vacancy", "charge": 0}, "method": {"name": "r²SCAN supercell, relaxed in a fixed cell", "program": "dft", "known_error": "In 25 pure metals the vacancy's energy was 0.3 eV from the measured one on average and up to 1.1 eV off; no alloy or metallic compound was checked, and of magnetic compounds only two oxides, whose O vacancies were 0.3 and 0.9 eV too high."}, "notes": ["It is in a supercell of 50 atoms that repeats every 9.6 Å.", "In the compound the chemical potential of La is at most its element's, and wherever it is lower, the vacancy costs less by as much.", "The values leave out spin–orbit coupling."], "structure": {"origin_choice": 2, "cell": {"a": 4.311, "c": 9.848}, "sites": [["La", "2c", 0.25, 0.25, 0.2565], ["Pt", "2a", 0.75, 0.25, 0], ["Pt", "2c", 0.25, 0.25, 0.6198], ["Si", "2b", 0.75, 0.25, 0.5], ["Si", "2c", 0.25, 0.25, 0.8718]], "relaxed_in": "r²SCAN", "starting_structure": "a calculated one from the Materials Project"}, "values": {"formation_energy_with_its_atom_put_in_its_element_eV": 4.8, "the_same_with_no_atom_moved_eV": 4.94, "element_as": "double hcp La (space group P6_3/mmc)", "change_of_net_moment_muB": 0.0}, "ground_state": {"method": "r²SCAN", "program": "dft", "energy_above_hull_meV_per_atom": 0, "magnetic_order": "none"}, "notes_on_the_results": {"notes": ["Relaxing moves the nearest atoms: 9 Si by between 0.14 Å inwards and 0.10 Å outwards; 9 Pt by between 0.16 Å inwards and 0.10 Å outwards.", "The vacancy is set against the supercell relaxed without it, which lies 0.07 eV under the undistorted crystal. A learned potential (PET-OMat) gave DFT its first guess, and found no other low minimum by pushing the atoms around this vacancy."]}, "run_times": {"this_property": ["The learned potential PET-OMat, relaxations of a supercell with a vacancy (49 atoms, 1 defect position): 36 s on 16 vCPUs (AMD EPYC).", "r²SCAN relaxation in a fixed cell, 2 runs (18 k-points): 57 s (50 atoms, 6 steps) and 94 s (49 atoms, 10 steps) on 16 vCPUs.", "r²SCAN single point, 6 runs: from 26 s (49 atoms, 18 k-points) to 3.1 min (50 atoms, 150 k-points) on 16 vCPUs (AMD EPYC), summing to 9.1 min.", "r²SCAN single point (10 atoms, 90 k-points): 13 s on 4 vCPUs (AMD EPYC).", "Together these used 3.3 vCPU-hours.", "Its runs, timed or not, include those on the perfect crystal, but not any shared ones behind its element's energy."]}}